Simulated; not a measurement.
{"formula": "CaMg2N2", "space_group": "P-3m1", "property": "point defect", "of": {"defect": "interstitial H"}, "method": {"name": "HSE06 supercell at one k-point, with the atoms held where r²SCAN left them after a search in PBEsol, and corrected for its size", "program": "VASP 6.6.1, with our DFT code for the band gap and the permittivities, and pydefect 0.10.1 for the correction", "known_error": "Hydrogen's levels were 0.09 eV from measured ones on average in eight semiconductors, though in wide gaps it came out deep where a shallow state is also seen."}, "notes": ["Charges from +1 to −1 were calculated, in a supercell of 90 atoms whose images lie 10.6 Å apart. There, at one mean-value k-point, away from Γ, VASP relaxed ten defect structures with PBEsol, and then, with r²SCAN, the best at each charge that the defect held. A relaxation stops, often at its first step in the second functional, once it is predicted to gain under 4 meV more in the first or 8 meV in the second, and that gain is counted. One that runs out of steps may have up to 50 meV left. The size correction (after Kumagai and Oba) uses a static permittivity of 13 to 21 by axis.", "Only its likeliest places were calculated, so a lower one may have been missed. Only the nearest neighbours are listed, so longer bonds may be left out.", "The remaining notes are on the crystal's structure and ground state.", "The gap in r²SCAN is typically 20 to 30% too narrow, by our tests."], "caution": "Some of these results are doubtful; see the notes after them.", "values": {"host_band_gap_eV": 3.25, "stable_charges": null, "transition_levels": [{"charges": "+1/-1", "above_valence_band_eV": null, "below_conduction_band_eV": null}]}, "structure": {"cell": {"a": 3.53, "c": 6.056}, "sites": [["Ca", "1a", 0, 0, 0], ["Mg", "2d", "1/3", "2/3", 0.3598], ["N", "2d", "1/3", "2/3", 0.7331]], "relaxed_in": "r²SCAN", "starting_structure": "a calculated one from the Materials Project"}, "ground_state": {"method": "r²SCAN", "program": "our DFT code", "energy_above_hull_meV_per_atom": 0, "magnetic_order": "none"}, "notes_on_the_results": {"notes": ["VASP then ran HSE06 on two of the defect's structures and on the perfect cell, with the atoms held. Those are the states that were stable in r²SCAN or might become so, and the hybrid hasn't tested any other charge. The valence-band top is the perfect cell's highest level, moved by r²SCAN's step from its k-point to the true top, and the gap of 3.3 eV is HSE06's by our DFT code.", "As the Fermi level rises through the gap, the defect's charge seems to go from +1 to −1. (+1/−1) isn't settled: at a charge of 0, the search for a trapped electron found only one that has at most a quarter of its orbital on any one atom, and whose depth this method can't give. Such a carrier can still be a small polaron that one atom shares with its neighbours. By r²SCAN or r²SCAN+rVV10, with the self-interaction taken out, most that we examined had over two thirds of their orbital on seven atoms. Whatever that state's energy, the charges +1 and −1 cross 2.41 eV above the valence-band top and 0.85 eV below the conduction-band bottom, so the donor level is at least that deep. The charge of −1 may not be stable at all, since the state at a charge of 0 may lie lower.", "Counting from the valence-band top, the study from r²SCAN's energies, in the same gap, has (+1/−1) unsettled at 2.38 eV.", "At a charge of +1, it has 1 N at 1.01 Å. At a charge of −1, it has 6 Mg at 2.14 Å and 6 N at 2.60 Å.", "HSE06 often makes so wide a gap too narrow, by a few tenths of an eV or, in the widest, by over 2 eV, so levels may lie further from one edge or both than is given, and one just inside the true gap may be missed."]}, "run_times": {"this_property": ["Our DFT code, r²SCAN single point (5 atoms, 196 k-points): 4 s on 4 vCPUs (AMD EPYC).", "Our DFT code, HSE06 single point with band energies (5 atoms, 196 k-points, bands at 2 k-points): 14 s on 16 vCPUs (AMD EPYC).", "Our DFT code, r²SCAN single point with band energies (5 atoms, 320 k-points, bands at 4 k-points): 5 s on 4 vCPUs (AMD EPYC).", "Our DFT code, r²SCAN DFPT Γ-point phonons, permittivity and Born charges with their ground state (5 atoms, 288 k-points, further k-points of its own for the field's response): 13 s on 16 vCPUs (AMD EPYC).", "pydefect, finite-size charge corrections, 16 runs: 2 to 6 s each on 4 vCPUs (AMD EPYC), summing to 47 s.", "Its runs, timed or not, include those on the perfect crystal, and the semilocal search for the defect's structures."]}}